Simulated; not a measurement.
{"formula": "Sc2Br3", "space_group": "C2/m", "property": "effective masses", "method": {"name": "r²SCAN+rVV10 without spin–orbit coupling or phonons, as the bare bands' conductivity masses, averaged over each edge's carriers at 300 K", "program": "The DFT code and BoltzTraP2 26.3.1", "known_error": "We have no test on bands as narrow as its holes', whose masses depend strongly on the functional, and whose real carriers often hop as small polarons, while in our tests the electrons' masses of 12 semiconductors were 8% off HSE06's."}, "notes": ["A carrier's mass is the harmonic mean over directions.", "The distance to the next band is the least at one k-point, among the states within 0.1 eV of the edge.", "Coordinates of k are in the reciprocal axes of the conventional cell."], "caution": "The crystal's structure or ground state is in some doubt; see the notes after the results.", "structure": {"cell": {"a": 16.684, "b": 3.637, "c": 9.739, "beta": 109.71}, "sites": [["Sc", "4i", 0.0782, 0, 0.2504], ["Sc", "4i", 0.4192, 0, 1.0341], ["Br", "4i", 0.0806, 0, 0.752], ["Br", "4i", 0.2005, 0, 0.1325], ["Br", "4i", 0.3597, 0, 0.5436]], "relaxed_in": "r²SCAN+rVV10", "starting_structure": "a calculated one, made by putting other elements into a structure from the Materials Project or the Crystallography Open Database and relaxing it with the learned potential PET-OMat"}, "values": {"electron_mass_mₑ": 2.1, "electron_masses_by_direction_mₑ": {"along b": 1.2, "at 3° from c": 2.5, "at 3° from the normal to the bc plane": 4.0}, "electron_density_of_states_mass_mₑ": 3.0, "effective_density_of_conduction_states_at_300_K_per_cm3": 1.3e+20, "conduction_bottom_at": "near k = (0, 0.45, 0.5)", "distance_to_the_next_conduction_band_eV": 0.18, "hole_mass_mₑ": 4.4, "hole_masses_by_direction_mₑ": {"at 24° from [101]": 2.1, "along b": 5.9, "at 7° from [10−1]": 27}, "hole_density_of_states_mass_mₑ": 4.5, "effective_density_of_valence_states_at_300_K_per_cm3": 2.4e+20, "valence_top_at": "Γ", "distance_to_the_next_valence_band_eV": 0.17}, "ground_state": {"method": "r²SCAN+rVV10", "program": "dft", "energy_above_hull_meV_per_atom": 0, "magnetic_order": "none"}, "notes_on_the_results": {"notes": ["The remaining notes are on the crystal's structure and ground state.", "The crystal's relaxation moved far from the starting structure.", "An estimate puts this formula's other structure higher. It rests on a stored DFT result in the DFT code's r²SCAN, shifted by a fit to the scale of the DFT code's r²SCAN+rVV10. Only the shift depends on a structure that a learned potential relaxed.", "At its size, the gap in r²SCAN+rVV10 is typically 20 to 40% too narrow, by our tests, and can be under half the real one."]}, "run_times": {"this_property": ["r²SCAN+rVV10 single point with band energies, 5 runs (10 atoms, 96 k-points): from 9 s (bands at 64 k-points) to 29 s (bands at 320 k-points) on 16 vCPUs (Intel Xeon), summing to 1.9 min.", "r²SCAN+rVV10 single point with band energies (10 atoms, 96 k-points, bands at 1 k-point): 21 s on 4 vCPUs (Intel Xeon).", "BoltzTraP2, band interpolation and Boltzmann transport (10 atoms, 6 bands, 575 irreducible k-points): 9 s on 4 vCPUs (AMD EPYC).", "Together these used 32 vCPU-minutes."]}}